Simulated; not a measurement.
{"formula": "CoRhNbO6", "space_group": "P4_2nm", "property": "band gap", "method": {"name": "HSE06, without phonons or spin–orbit coupling", "program": "dft", "known_error": "In our one test on a magnet of a 4d or 5d metal HSE06's gap was about 2 eV wider than the measured one, and in 44 magnetic insulators of 3d metals it missed by 0.7 eV on average."}, "notes": ["If this gap lies between the filled and the empty d levels of Co, HSE06 may overstate it, since in pyrite it sets such levels over 1 eV farther apart than GW does (Zhang and Jiang, 2021, Front. Chem. 9, 747972).", "An atomic sphere holds only a third to three quarters of a 4d or 5d ion's spin.", "The remaining notes are on the crystal's structure and ground state.", "r²SCAN+U can choose the wrong magnetic order, or give one to a crystal that really has none."], "caution": "Some of these results are doubtful; see the notes after them.", "structure": {"cell": {"a": 4.567, "c": 8.885}, "sites": [["Co", "2a", 0, 0, 0], ["Rh", "2a", 0, 0, 0.3366], ["Nb", "2a", 0, 0, 0.6595], ["O", "4c", 0.1905, 0.1905, 0.1635], ["O", "4c", 0.1945, 0.1945, 0.8368], ["O", "4c", 0.2109, 0.2109, 0.5063]], "relaxed_in": "r²SCAN+U (U = 2.3 eV on Co)", "starting_structure": "a calculated one from the Alexandria database"}, "values": {"band_gap_eV": 1.0, "gap_type": "direct", "valence_top_at": "Γ", "conduction_bottom_at": "Γ", "least_direct_gap_eV": 1.0, "sizes_of_the_largest_moments_within_atomic_spheres_μB": {"Rh": 0.52, "O": 0.1}}, "ground_state": {"method": "r²SCAN+U", "program": "dft", "energy_above_hull_meV_per_atom": 80, "band_gap_eV": 0.0, "magnetic_order": "ferromagnetic"}, "notes_on_the_results": {"notes": ["Both edges belong to the minority spin.", "HSE06 can hold up moments and open a false gap in a compound of a 4d or 5d metal that is really a metal, as many ruthenates and molybdates are.", "The structure was relaxed as a metal's, since r²SCAN+U leaves it no gap.", "The remaining notes are on the crystal's structure and ground state.", "The crystal comes out as a metal with its U, which suits insulators: a U favours moments, and an order of charges or orbitals that would open a gap can be missed.", "The ground state leaves out spin–orbit coupling, which is strong on Rh, and can change or remove the moments, and with them the order and any gap."]}, "run_times": {"this_property": ["HSE06 single point with band energies, 3 runs (18 atoms, 72 k-points, spin-polarised): from 79 s to 91 s (both of those: bands at 11 k-points) on 16 vCPUs, summing to 4.2 min.", "PBEsol+U single point, 6 runs (18 atoms, 18 k-points, spin-polarised): 8 to 16 s each on 4 vCPUs, summing to 69 s.", "PBEsol+U search for the lowest filling of the orbitals (18 atoms, 18 k-points, spin-polarised, light settings): 1.7 min on 4 vCPUs (AMD EPYC).", "Together these used 78 vCPU-minutes."]}}